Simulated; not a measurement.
{"material": "amorphous SrO on GaP", "family": "amorphous insulators on silicon, germanium and other cubic channels", "design": {"channel": "GaP", "host": "Sr", "guest": null, "share": 0.1, "nitrogen": 0}, "what": "one periodic stack of amorphous SrO and GaP(001), with two interfaces", "formula": "Ga48Sr58O70P40", "method": "A stack is periodic, with two abrupt interfaces on GaP(001), and has no native oxide, interlayer, hydrogen or fixed charge. Both of the channel's faces end in Ga. The insulator has just enough extra anions to take the electrons of the faces' cut bonds. The insulator was melted and quenched between the faces by the learned potential PET-MAD, with every mass set to 25 u, under restraints that keep the channel whole, its back bonds free of anions, the anions apart and the film unpolarised. Then r²SCAN relaxed it for up to about eight steps at one k-point, with the channel's inner planes held, and lined up the two sides by the potentials at their atoms. The insulator's edges are medians over 6 cells of the glass alone, which PET-MAD quenched and r²SCAN relaxed. They are from PBE0 with 1/ε∞ of exact exchange, in one snapshot of PET-MAD's zero-point and 300 K vibrations. The channel's edges are HSE06's at r²SCAN's lattice, with the valence edge raised as spin–orbit coupling raises r²SCAN's. The code is our DFT code, but for the channel's lattice and spin–orbit shift and the glass's ε∞, which are VASP's.", "check_against_measurements": {"summary": "This method failed its check, against internal photoemission from one group on 12 channels and photoemission from seven groups on silicon. Between channels, a change in the insulator's conduction edge over the channel's valence edge was 0.68 eV off (root mean square), where 0.5 was allowed and predicting no change gives 0.70. A change of insulator was 0.69 eV off for electrons, against 0.64, and 0.87 for holes, against 0.92. Without silica, both were about twice as far off as predicting no change. Against internal photoemission, the conduction edges of insulators other than silica lay 0.5 eV too low on silicon, on average, and 0.5 eV too high on germanium. Barriers for holes were 0.7 eV too high on average, and Al₂O₃'s and HfO₂'s on silicon 0.9 to 2.3 eV too high. Nine of the alloy channels weren't compared, SiGe among them. The channel's gap, which the barrier for electrons subtracts, is unchecked, as are the density, the permittivity and the bonds.", "properties": {}}, "caveats": ["The potential feels no long-range field, and it sets where the ions near the interface end up, and so the interface's dipole. Melting eight pairs again in r²SCAN moved their mean barriers by up to 0.7 eV, and the standard errors leave that out.", "A stack has a gap if r²SCAN gives it over 0.3 eV at its one k-point. The others are averaged in, and the mean is unsound if they are the majority.", "By our own rule, a cell is partly crystallised if its cations' strongest Bragg peak is over half a perfect crystal's. Glassy ones have 0.15 to 0.4 of it, and some lie between.", "The hybrid's gaps of these glasses can miss those of real films by about 2 eV either way. Silica's is 9.9 eV against a measured 8.9 (Afanas'ev and Stesmans, 2000)."], "this_stack": {"electron_barrier_ev": 0.555, "hole_barrier_ev": 1.333, "r2scan_gap_at_one_k_point_ev": 1.96}, "mean_of_all_stacks": {"electron_barrier_ev": 0.47, "hole_barrier_ev": 1.418, "percent_with_a_gap": 100.0}, "partly_crystallised": false, "strongest_bragg_peak_of_the_cations": 0.412, "mean_atom_of_the_channel_faces": {"bonds_to_insulator_anions": 1.875, "bonds_to_insulator_cations": 0.0, "bonds_along_the_face": 0.0, "share_with_under_four_bonds": 0.125}, "largest_force_left_ev_angstrom": 0.109, "quench_ps": 13.8, "structure_from_learned_potential": {"lattice_angstrom": [[10.9, 0.0, 0.0], [0.0, 10.9, 0.0], [0.0, 0.0, 37.369]], "sites_fractional": [["Ga", 0.9719, 0.9766, 0.3685], ["Ga", 0.2498, 0.248, 0.3612], ["Ga", 0.0182, 0.5172, 0.3626], ["Ga", 0.248, 0.7423, 0.3604], ["Ga", 0.4686, 0.9636, 0.3676], ["Ga", 0.8086, 0.2919, 0.3722], ["Ga", 0.5365, 0.5298, 0.3688], ["Ga", 0.7478, 0.7531, 0.3625], ["P", 0.1321, 0.38, 0.3272], ["P", 0.3753, 0.1178, 0.3294], ["P", 0.1157, 0.8734, 0.3288], ["P", 0.3853, 0.6201, 0.3289], ["P", 0.641, 0.3778, 0.3345], ["P", 0.8808, 0.1312, 0.3325], ["P", 0.6188, 0.8788, 0.3288], ["P", 0.879, 0.6293, 0.3277], ["Ga", 0.0019, 0.2486, 0.292], ["Ga", 0.245, 0.9982, 0.292], ["Ga", 0.0001, 0.7512, 0.2907], ["Ga", 0.2578, 0.5037, 0.291], ["Ga", 0.5067, 0.253, 0.2944], ["Ga", 0.75, 0.0061, 0.2936], ["Ga", 0.5005, 0.7507, 0.2915], ["Ga", 0.7519, 0.4999, 0.2928], ["P", 0.125, 0.125, 0.2552], ["P", 0.375, 0.375, 0.2552], ["P", 0.125, 0.625, 0.2552], ["P", 0.375, 0.875, 0.2552], ["P", 0.625, 0.125, 0.2552], ["P", 0.875, 0.375, 0.2552], ["P", 0.625, 0.625, 0.2552], ["P", 0.875, 0.875, 0.2552], ["Ga", 0.0, 0.0, 0.2188], ["Ga", 0.25, 0.25, 0.2188], ["Ga", 0.0, 0.5, 0.2188], ["Ga", 0.25, 0.75, 0.2188], ["Ga", 0.5, 0.0, 0.2188], ["Ga", 0.75, 0.25, 0.2188], ["Ga", 0.5, 0.5, 0.2188], ["Ga", 0.75, 0.75, 0.2188], ["P", 0.125, 0.375, 0.1823], ["P", 0.375, 0.125, 0.1823], ["P", 0.125, 0.875, 0.1823], ["P", 0.375, 0.625, 0.1823], ["P", 0.625, 0.375, 0.1823], ["P", 0.875, 0.125, 0.1823], ["P", 0.625, 0.875, 0.1823], ["P", 0.875, 0.625, 0.1823], ["Ga", 0.0, 0.25, 0.1458], ["Ga", 0.25, 0.0, 0.1458], ["Ga", 0.0, 0.75, 0.1458], ["Ga", 0.25, 0.5, 0.1458], ["Ga", 0.5, 0.25, 0.1458], ["Ga", 0.75, 0.0, 0.1458], ["Ga", 0.5, 0.75, 0.1458], ["Ga", 0.75, 0.5, 0.1458], ["P", 0.125, 0.125, 0.1094], ["P", 0.375, 0.375, 0.1094], ["P", 0.125, 0.625, 0.1094], ["P", 0.375, 0.875, 0.1094], ["P", 0.625, 0.125, 0.1094], ["P", 0.875, 0.375, 0.1094], ["P", 0.625, 0.625, 0.1094], ["P", 0.875, 0.875, 0.1094], ["Ga", 0.0019, 0.999, 0.0735], ["Ga", 0.2482, 0.255, 0.0727], ["Ga", 0.0005, 0.4982, 0.073], ["Ga", 0.2521, 0.7496, 0.0725], ["Ga", 0.5033, 0.9981, 0.0719], ["Ga", 0.7549, 0.2442, 0.0727], ["Ga", 0.4978, 0.5016, 0.0719], ["Ga", 0.7457, 0.7523, 0.0724], ["P", 0.1269, 0.3818, 0.0342], ["P", 0.3714, 0.1244, 0.0362], ["P", 0.1304, 0.8791, 0.0367], ["P", 0.3705, 0.6263, 0.0334], ["P", 0.6349, 0.376, 0.0357], ["P", 0.8786, 0.1168, 0.0359], ["P", 0.6248, 0.8753, 0.0325], ["P", 0.8733, 0.6239, 0.0381], ["Ga", 0.0199, 0.2318, 0.0019], ["Ga", 0.2365, 0.0123, 0.9977], ["Ga", 0.996, 0.7556, 0.0046], ["Ga", 0.2192, 0.5335, 0.9954], ["Ga", 0.4926, 0.2594, 0.0055], ["Ga", 0.7803, 0.9717, 0.9966], ["Ga", 0.5106, 0.7351, 0.9964], ["Ga", 0.7455, 0.5197, 0.9981], ["Sr", 0.0879, 0.8238, 0.6888], ["O", 0.1772, 0.1353, 0.5693], ["O", 0.134, 0.6276, 0.3869], ["Sr", 0.0968, 0.6443, 0.8454], ["O", 0.6323, 0.1523, 0.4875], ["O", 0.6551, 0.4604, 0.478], ["O", 0.6457, 0.4388, 0.7352], ["O", 0.3447, 0.8546, 0.3861], ["O", 0.0881, 0.6557, 0.639], ["Sr", 0.8132, 0.3833, 0.6892], ["Sr", 0.4822, 0.265, 0.6864], ["O", 0.0149, 0.9861, 0.6468], ["Sr", 0.2926, 0.1766, 0.9289], ["Sr", 0.3116, 0.9656, 0.6006], ["Sr", 0.2891, 0.0267, 0.4279], ["Sr", 0.8074, 0.6271, 0.7484], ["O", 0.1618, 0.1305, 0.8014], ["O", 0.9053, 0.4697, 0.5363], ["O", 0.8888, 0.8459, 0.7217], ["Sr", 0.9521, 0.516, 0.6004], ["Sr", 0.0177, 0.9909, 0.7663], ["Sr", 0.7277, 0.2691, 0.9468], ["Sr", 0.7186, 0.3318, 0.5289], ["O", 0.6194, 0.7597, 0.7109], ["O", 0.8131, 0.2392, 0.8894], ["O", 0.1942, 0.9786, 0.7228], ["Sr", 0.6212, 0.1254, 0.6072], ["O", 0.9335, 0.6204, 0.8903], ["O", 0.551, 0.0726, 0.7321], ["O", 0.2485, 0.2958, 0.7193], ["O", 0.9582, 0.6771, 0.4738], ["O", 0.9797, 0.5027, 0.7223], ["O", 0.2091, 0.7988, 0.5598], ["Sr", 0.7745, 0.7165, 0.9312], ["O", 0.8194, 0.6964, 0.5944], ["Sr", 0.0117, 0.2122, 0.4349], ["O", 0.032, 0.8494, 0.8231], ["Sr", 0.2522, 0.7627, 0.9348], ["O", 0.4678, 0.4671, 0.4094], ["Sr", 0.1987, 0.966, 0.8493], ["Sr", 0.15, 0.4716, 0.6782], ["O", 0.4311, 0.1071, 0.8834], ["O", 0.0587, 0.0017, 0.4102], ["O", 0.3111, 0.9708, 0.9559], ["O", 0.6354, 0.8145, 0.4847], ["O", 0.9813, 0.1415, 0.4945], ["Sr", 0.7127, 0.2128, 0.7625], ["Sr", 0.5838, 0.4704, 0.6088], ["O", 0.8902, 0.8525, 0.9768], ["Sr", 0.4533, 0.1235, 0.5231], ["Sr", 0.4933, 0.9287, 0.6808], ["O", 0.9129, 0.1849, 0.733], ["Sr", 0.6662, 0.8951, 0.7591], ["O", 0.8485, 0.8638, 0.3885], ["Sr", 0.805, 0.0445, 0.5211], ["O", 0.0968, 0.6497, 0.9782], ["O", 0.7918, 0.489, 0.9516], ["Sr", 0.1669, 0.1385, 0.6797], ["Sr", 0.7845, 0.7484, 0.6637], ["O", 0.4614, 0.7511, 0.9495], ["O", 0.4987, 0.6241, 0.567], ["O", 0.0595, 0.3309, 0.6368], ["Sr", 0.1217, 0.9844, 0.521], ["Sr", 0.616, 0.1674, 0.8466], ["O", 0.461, 0.2651, 0.8041], ["Sr", 0.3415, 0.1308, 0.7587], ["Sr", 0.5289, 0.5771, 0.6938], ["O", 0.2605, 0.4924, 0.9495], ["Sr", 0.9545, 0.2279, 0.8382], ["Sr", 0.5556, 0.634, 0.45], ["Sr", 0.8851, 0.4814, 0.46], ["Sr", 0.9849, 0.1561, 0.6033], ["Sr", 0.2946, 0.6425, 0.6039], ["O", 0.9255, 0.4104, 0.3911], ["O", 0.5, 0.9702, 0.5653], ["O", 0.6812, 0.9363, 0.6436], ["O", 0.2353, 0.2472, 0.4085], ["O", 0.1209, 0.1427, 0.8852], ["O", 0.5062, 0.0456, 0.4087], ["Sr", 0.0007, 0.8249, 0.5957], ["Sr", 0.5152, 0.7215, 0.8575], ["O", 0.1267, 0.1242, 0.9787], ["O", 0.279, 0.7578, 0.8715], ["O", 0.7236, 0.0483, 0.9569], ["O", 0.3161, 0.9887, 0.489], ["O", 0.3996, 0.4531, 0.6465], ["Sr", 0.8144, 0.8482, 0.8389], ["Sr", 0.6761, 0.9831, 0.4421], ["Sr", 0.423, 0.4791, 0.5269], ["O", 0.6451, 0.65, 0.3885], ["O", 0.7986, 0.179, 0.5711], ["O", 0.5674, 0.5229, 0.8774], ["Sr", 0.8212, 0.0515, 0.6828], ["O", 0.0922, 0.4072, 0.4689], ["Sr", 0.0715, 0.3152, 0.5261], ["O", 0.3732, 0.1262, 0.6462], ["Sr", 0.8074, 0.7058, 0.5231], ["O", 0.4072, 0.7981, 0.6358], ["O", 0.6653, 0.8386, 0.8884], ["O", 0.0929, 0.4104, 0.8258], ["Sr", 0.778, 0.4651, 0.8689], ["O", 0.5112, 0.3067, 0.5647], ["O", 0.34, 0.6174, 0.4809], ["Sr", 0.2936, 0.3032, 0.6016], ["Sr", 0.1343, 0.6191, 0.5135], ["Sr", 0.4206, 0.8108, 0.5167], ["O", 0.7489, 0.3443, 0.8157], ["Sr", 0.589, 0.29, 0.4369], ["Sr", 0.5325, 0.9637, 0.9269], ["Sr", 0.5984, 0.7994, 0.5963], ["O", 0.6839, 0.7079, 0.8026], ["O", 0.6245, 0.6211, 0.9823], ["O", 0.7826, 0.2211, 0.4156], ["Sr", 0.0178, 0.7825, 0.4246], ["Sr", 0.4842, 0.5108, 0.9369], ["Sr", 0.2525, 0.4792, 0.4304], ["Sr", 0.573, 0.4547, 0.7973], ["Sr", 0.0136, 0.4801, 0.9366], ["O", 0.9472, 0.2835, 0.9611], ["Sr", 0.2701, 0.2726, 0.8396], ["Sr", 0.0687, 0.3392, 0.7594], ["O", 0.7602, 0.038, 0.8062], ["Sr", 0.9606, 0.0993, 0.9264], ["O", 0.9295, 0.882, 0.5388], ["O", 0.6873, 0.2289, 0.6615], ["O", 0.7055, 0.5446, 0.658], ["O", 0.2225, 0.465, 0.5576], ["O", 0.4912, 0.2854, 0.9586]]}, "structure_after_r2scan": {"lattice_angstrom": [[10.9, 0.0, 0.0], [0.0, 10.9, 0.0], [0.0, 0.0, 37.369]], "sites_fractional": [["Ga", 0.9681, 0.9751, 0.3685], ["Ga", 0.2483, 0.2486, 0.3621], ["Ga", 0.0155, 0.5167, 0.3628], ["Ga", 0.2437, 0.7416, 0.3606], ["Ga", 0.4639, 0.9632, 0.3678], ["Ga", 0.8042, 0.2937, 0.3723], ["Ga", 0.5316, 0.5295, 0.3688], ["Ga", 0.7441, 0.7513, 0.3626], ["P", 0.131, 0.3802, 0.3272], ["P", 0.3732, 0.118, 0.3294], ["P", 0.1131, 0.8734, 0.3286], ["P", 0.3827, 0.6212, 0.3287], ["P", 0.6384, 0.3787, 0.3341], ["P", 0.8783, 0.1318, 0.3325], ["P", 0.6165, 0.879, 0.3289], ["P", 0.8766, 0.6288, 0.3275], ["Ga", 0.0012, 0.2478, 0.2924], ["Ga", 0.2441, 0.9978, 0.2922], ["Ga", 0.9988, 0.7501, 0.2906], ["Ga", 0.257, 0.503, 0.291], ["Ga", 0.5058, 0.2526, 0.2947], ["Ga", 0.7492, 0.0059, 0.2939], ["Ga", 0.4999, 0.7508, 0.2916], ["Ga", 0.7506, 0.4991, 0.2927], ["P", 0.125, 0.125, 0.2552], ["P", 0.375, 0.375, 0.2552], ["P", 0.125, 0.625, 0.2552], ["P", 0.375, 0.875, 0.2552], ["P", 0.625, 0.125, 0.2552], ["P", 0.875, 0.375, 0.2552], ["P", 0.625, 0.625, 0.2552], ["P", 0.875, 0.875, 0.2552], ["Ga", 0.0, 0.0, 0.2188], ["Ga", 0.25, 0.25, 0.2188], ["Ga", 0.0, 0.5, 0.2188], ["Ga", 0.25, 0.75, 0.2188], ["Ga", 0.5, 0.0, 0.2188], ["Ga", 0.75, 0.25, 0.2188], ["Ga", 0.5, 0.5, 0.2188], ["Ga", 0.75, 0.75, 0.2188], ["P", 0.125, 0.375, 0.1823], ["P", 0.375, 0.125, 0.1823], ["P", 0.125, 0.875, 0.1823], ["P", 0.375, 0.625, 0.1823], ["P", 0.625, 0.375, 0.1823], ["P", 0.875, 0.125, 0.1823], ["P", 0.625, 0.875, 0.1823], ["P", 0.875, 0.625, 0.1823], ["Ga", 0.0, 0.25, 0.1458], ["Ga", 0.25, 0.0, 0.1458], ["Ga", 0.0, 0.75, 0.1458], ["Ga", 0.25, 0.5, 0.1458], ["Ga", 0.5, 0.25, 0.1458], ["Ga", 0.75, 0.0, 0.1458], ["Ga", 0.5, 0.75, 0.1458], ["Ga", 0.75, 0.5, 0.1458], ["P", 0.125, 0.125, 0.1094], ["P", 0.375, 0.375, 0.1094], ["P", 0.125, 0.625, 0.1094], ["P", 0.375, 0.875, 0.1094], ["P", 0.625, 0.125, 0.1094], ["P", 0.875, 0.375, 0.1094], ["P", 0.625, 0.625, 0.1094], ["P", 0.875, 0.875, 0.1094], ["Ga", 0.001, 0.9994, 0.0735], ["Ga", 0.2477, 0.2547, 0.0725], ["Ga", 0.0002, 0.498, 0.0728], ["Ga", 0.2512, 0.7496, 0.0726], ["Ga", 0.5028, 0.9984, 0.0719], ["Ga", 0.754, 0.2441, 0.0725], ["Ga", 0.4972, 0.5013, 0.0717], ["Ga", 0.7451, 0.7516, 0.0723], ["P", 0.1249, 0.3801, 0.034], ["P", 0.3679, 0.1209, 0.0362], ["P", 0.1274, 0.8771, 0.037], ["P", 0.3681, 0.6248, 0.0335], ["P", 0.6314, 0.3742, 0.0355], ["P", 0.8761, 0.115, 0.0357], ["P", 0.6228, 0.8735, 0.0328], ["P", 0.8708, 0.6218, 0.0378], ["Ga", 0.0172, 0.2295, 0.0013], ["Ga", 0.2323, 0.009, 0.9972], ["Ga", 0.9927, 0.7546, 0.0042], ["Ga", 0.216, 0.5333, 0.9951], ["Ga", 0.4864, 0.2575, 0.0051], ["Ga", 0.7775, 0.9681, 0.9963], ["Ga", 0.5073, 0.7337, 0.9963], ["Ga", 0.7409, 0.5172, 0.9977], ["Sr", 0.065, 0.8161, 0.6894], ["O", 0.1565, 0.1343, 0.5696], ["O", 0.1296, 0.6278, 0.3868], ["Sr", 0.0856, 0.6362, 0.8444], ["O", 0.618, 0.151, 0.4876], ["O", 0.644, 0.4577, 0.4779], ["O", 0.6451, 0.4328, 0.7376], ["O", 0.3407, 0.8534, 0.3857], ["O", 0.0703, 0.6497, 0.6392], ["Sr", 0.8086, 0.3706, 0.6897], ["Sr", 0.4646, 0.2499, 0.6863], ["O", 0.9926, 0.9796, 0.6477], ["Sr", 0.2856, 0.169, 0.9278], ["Sr", 0.2947, 0.964, 0.5997], ["Sr", 0.2814, 0.0254, 0.4281], ["Sr", 0.799, 0.6157, 0.7485], ["O", 0.1464, 0.1242, 0.8008], ["O", 0.8916, 0.4713, 0.537], ["O", 0.8648, 0.8377, 0.722], ["Sr", 0.9266, 0.5136, 0.6038], ["Sr", 0.9993, 0.9848, 0.7661], ["Sr", 0.7212, 0.2635, 0.9477], ["Sr", 0.7041, 0.3326, 0.5299], ["O", 0.595, 0.7492, 0.7097], ["O", 0.8051, 0.2299, 0.8903], ["O", 0.1746, 0.9695, 0.7229], ["Sr", 0.6043, 0.1223, 0.6075], ["O", 0.9248, 0.6128, 0.8901], ["O", 0.5342, 0.0649, 0.7306], ["O", 0.2347, 0.2846, 0.7196], ["O", 0.9487, 0.6761, 0.4747], ["O", 0.9714, 0.4955, 0.7228], ["O", 0.1916, 0.7939, 0.5591], ["Sr", 0.769, 0.7131, 0.9307], ["O", 0.8003, 0.6952, 0.5951], ["Sr", 0.0029, 0.2102, 0.4359], ["O", 0.0184, 0.84, 0.8218], ["Sr", 0.2467, 0.7552, 0.9341], ["O", 0.4585, 0.4659, 0.4084], ["Sr", 0.1851, 0.9574, 0.8483], ["Sr", 0.1412, 0.4655, 0.6786], ["O", 0.4223, 0.0974, 0.8826], ["O", 0.0538, 0.0008, 0.41], ["O", 0.3042, 0.9645, 0.9554], ["O", 0.6219, 0.8119, 0.4853], ["O", 0.9639, 0.1403, 0.4951], ["Sr", 0.6947, 0.205, 0.7628], ["Sr", 0.566, 0.4662, 0.6105], ["O", 0.8884, 0.8511, 0.976], ["Sr", 0.438, 0.1236, 0.5231], ["Sr", 0.471, 0.9163, 0.6806], ["O", 0.8966, 0.1793, 0.7325], ["Sr", 0.6486, 0.8824, 0.758], ["O", 0.8459, 0.8616, 0.3878], ["Sr", 0.7883, 0.0436, 0.5226], ["O", 0.0925, 0.6477, 0.9782], ["O", 0.7845, 0.4838, 0.9512], ["Sr", 0.147, 0.1309, 0.68], ["Sr", 0.7621, 0.7435, 0.664], ["O", 0.4562, 0.7478, 0.9496], ["O", 0.4817, 0.6193, 0.5681], ["O", 0.0424, 0.3253, 0.6387], ["Sr", 0.1044, 0.982, 0.5217], ["Sr", 0.6062, 0.1578, 0.8464], ["O", 0.4529, 0.257, 0.8035], ["Sr", 0.3265, 0.1218, 0.7583], ["Sr", 0.5223, 0.5563, 0.6966], ["O", 0.2569, 0.495, 0.9492], ["Sr", 0.9462, 0.2229, 0.8387], ["Sr", 0.5453, 0.6319, 0.4505], ["Sr", 0.8753, 0.4795, 0.4622], ["Sr", 0.9668, 0.1519, 0.6049], ["Sr", 0.2772, 0.6393, 0.604], ["O", 0.9214, 0.4111, 0.3907], ["O", 0.484, 0.969, 0.5645], ["O", 0.6579, 0.9314, 0.644], ["O", 0.2288, 0.246, 0.4089], ["O", 0.1115, 0.1338, 0.8846], ["O", 0.4996, 0.0449, 0.4089], ["Sr", 0.985, 0.8205, 0.5967], ["Sr", 0.5056, 0.7155, 0.8567], ["O", 0.1232, 0.1214, 0.9784], ["O", 0.2695, 0.7511, 0.8701], ["O", 0.7185, 0.0419, 0.9566], ["O", 0.3003, 0.9877, 0.4895], ["O", 0.384, 0.4462, 0.6485], ["Sr", 0.8003, 0.8394, 0.8374], ["Sr", 0.6662, 0.982, 0.4436], ["Sr", 0.4093, 0.4759, 0.5277], ["O", 0.6406, 0.6486, 0.3883], ["O", 0.7826, 0.1796, 0.5719], ["O", 0.5628, 0.5203, 0.8778], ["Sr", 0.798, 0.0446, 0.6837], ["O", 0.0822, 0.4042, 0.47], ["Sr", 0.0561, 0.3135, 0.5281], ["O", 0.3518, 0.1212, 0.6457], ["Sr", 0.7949, 0.7044, 0.5244], ["O", 0.3876, 0.7994, 0.6329], ["O", 0.6563, 0.8321, 0.8878], ["O", 0.0836, 0.4031, 0.8257], ["Sr", 0.7701, 0.4548, 0.8709], ["O", 0.4961, 0.3036, 0.5656], ["O", 0.3294, 0.6145, 0.4812], ["Sr", 0.2781, 0.2988, 0.6023], ["Sr", 0.122, 0.6152, 0.5152], ["Sr", 0.4058, 0.8096, 0.5167], ["O", 0.7408, 0.3329, 0.8173], ["Sr", 0.5793, 0.2883, 0.4367], ["Sr", 0.5258, 0.9576, 0.9263], ["Sr", 0.5803, 0.7977, 0.5959], ["O", 0.6668, 0.6973, 0.802], ["O", 0.6239, 0.6232, 0.9821], ["O", 0.7753, 0.2231, 0.4154], ["Sr", 0.0119, 0.7807, 0.4256], ["Sr", 0.4804, 0.5096, 0.937], ["Sr", 0.2433, 0.4788, 0.4317], ["Sr", 0.5693, 0.4501, 0.7993], ["Sr", 0.0075, 0.4772, 0.937], ["O", 0.9421, 0.2801, 0.9608], ["Sr", 0.2603, 0.2641, 0.8385], ["Sr", 0.0556, 0.3306, 0.7596], ["O", 0.7407, 0.0256, 0.8049], ["Sr", 0.9515, 0.0928, 0.9266], ["O", 0.9126, 0.8822, 0.5403], ["O", 0.6716, 0.2233, 0.6618], ["O", 0.6989, 0.5332, 0.6586], ["O", 0.2111, 0.4597, 0.5578], ["O", 0.4838, 0.2827, 0.9583]]}, "definitions": "The barrier for holes is the channel's valence edge less the insulator's, and that for electrons is the insulator's conduction edge less the channel's. By our own rule, the glass's valence edge passes over one filled level for every 20 anions, which in oxides usually puts it 0.2 to 0.7 eV under the highest, and with nitrogen can put it further. Its conduction edge passes over up to as many empty levels that are spread over fewer than ten atoms.", "run_times": ["r²SCAN and HSE06 on the channel's crystal in our DFT code (8 atoms): 15 s on 16 vCPUs (AMD EPYC).", "melt, quench and vibrations of the glass with PET-MAD, 6 runs (100 atoms): 852 to 1,405 s each on 4 vCPUs (AMD EPYC, Intel Xeon).", "r²SCAN relaxation of the glass in our DFT code, 6 runs (100 atoms): 129 to 1,080 s each on 16 vCPUs (AMD EPYC, Intel Xeon).", "levels of the glass in our DFT code, once with HSE06 and twice with dielectric-dependent PBE0, 6 runs (100 atoms): 289 to 394 s each on 16 vCPUs (AMD EPYC, Intel Xeon).", "melt and quench of the insulator on the channel with PET-MAD, 10 runs (216 atoms): 408 to 1,104 s each on 16 vCPUs (AMD EPYC, Intel Xeon).", "r²SCAN relaxation of the stack in our DFT code, 10 runs (216 atoms): 193 to 566 s each on 16 vCPUs (AMD EPYC, Intel Xeon)."]}